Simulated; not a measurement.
{"formula": "La2Pd4AuP3", "space_group": "P-4m2", "property": "relaxed structure and formation energy", "method": {"name": "r²SCAN", "program": "dft", "known_error": "On compounds other than oxides and halides in our tests, it missed measured formation enthalpies by 0.06 eV per atom and volumes by 1.6% on average. Its competing phases and elements may have used any of our builds. Put on one zero, their energies agreed within 0.13 meV per atom in nine of ten, but about one magnetic run in fifty ended in another state."}, "notes": ["A learned potential took the relaxation's first steps, and DFT finished it. No distortion of lower symmetry was looked for, except any that an order of spins or orbitals brings, so the crystal may be unstable against one.", "The values with spin–orbit coupling rest on a further run, with no atom moved. All the others leave it out.", "The hull is built from a list of measured and predicted phases of these elements, in the same method. Most of those were relaxed by a learned potential and then loosely by DFT, which in a few left the potential's cell as it was.", "In our tests the cohesive energies of 22 transition metals missed by 0.4 eV per atom on average, and a compound carries its elements' errors in proportion.", "The states at the Fermi level are averaged over about 0.1 eV.", "A label such as Pd1 counts that element's sites, in the structure's order.", "Our list of phases has no other structure of this formula, so none was compared."], "values": {"formation_energy_eV_per_atom": -0.936, "energy_above_hull_meV_per_atom": 133, "cohesive_energy_eV_per_atom": 4.72, "band_gap_eV": 0.0, "states_at_fermi_level_per_eV_per_atom": 0.49, "unenhanced_sommerfeld_coefficient_mJ_per_K2_per_mol_of_atoms": 1.15, "density_g_per_cm3": 8.83, "volume_Å3_per_atom": 18.69, "magnetic_order": "none", "formation_energy_with_spin_orbit_eV_per_atom": -0.936, "band_gap_with_spin_orbit_eV": 0.0, "states_at_fermi_level_with_spin_orbit_per_eV_per_atom": 0.48, "dimensions_of_bonding": 3, "is_polar": false, "nearest_neighbours_Å": {"Pd–P": 2.32, "Pd–Au": 2.62, "La–Pd": 3.21}, "neighbours": {"La": "8 Pd (4 at 3.21 and 4 at 3.30 Å), 6 P (4 at 3.26 and 2 at 3.37 Å) and 2 Au at 3.37 Å [LaP₆ trigonal prism; 1 more P at 3.80 Å]", "Pd1 and Pd2": "4 P at 2.49 Å, 4 Pd at 3.02 Å and 4 La at 3.30 Å [PdP₄ tetrahedron, angles 105 to 118°]", "Pd3": "3 P (1 at 2.32 and 2 at 2.62 Å), 2 Au at 2.62 Å and 4 La at 3.21 Å", "Au": "4 Pd at 2.62 Å, 4 P at 3.02 Å and 4 La at 3.37 Å", "P1": "4 Pd at 2.62 Å, 4 Au at 3.02 Å and 4 La at 3.37 Å [distorted PPd₄Au₄La₄ cuboctahedron]", "P2": "5 Pd (1 at 2.32 and 4 at 2.49 Å) and 4 La at 3.26 Å"}, "lowest_mixture_of_other_formulas": [{"formula": "La2Pd4P3", "space_group": "I-4m2", "share_of_atoms": 0.9, "formation_energy_eV_per_atom": -1.188, "structure_is_by_analogy": true}, {"formula": "Au", "share_of_atoms": 0.1}], "energy_above_that_mixture_meV_per_atom": 133}, "structure": {"cell": {"a": 4.275, "c": 10.227}, "sites": [["La", "2g", 0, 0.5, 0.2457], ["Pd", "1a", 0, 0, 0], ["Pd", "1b", 0.5, 0.5, 0], ["Pd", "2g", 0, 0.5, 0.6477], ["Au", "1c", 0.5, 0.5, 0.5], ["P", "1d", 0, 0, 0.5], ["P", "2g", 0, 0.5, 0.8745]], "relaxed_in": "r²SCAN", "before_relaxation": {"source": "a calculated one from the Alexandria database", "space_group": "P-4m2", "cell": {"a": 4.226, "c": 10.558}, "sites": [["La", "2g", 0, 0.5, 0.245], ["Pd", "1a", 0, 0, 0], ["Pd", "1b", 0.5, 0.5, 0], ["Pd", "2g", 0, 0.5, 0.6543], ["Au", "1c", 0.5, 0.5, 0.5], ["P", "1d", 0, 0, 0.5], ["P", "2g", 0, 0.5, 0.8743]]}}, "notes_on_the_results": {"notes": ["Through its 6 P, La shares faces with 2 La, edges with 2 La, 9 Pd and 2 Au, and corners with 8 La (La–P–La 127 to 136°), 10 Pd and 4 Au. Through their 4 P, Pd1 and Pd2 each share edges with 4 La and 4 Pd, and corners with 8 La and 8 Pd (Pd–P–Pd 118 to 121°). Through its 3 P, Pd3 shares edges with 5 La and 2 Au, and corners with 2 La, 10 Pd (Pd–P–Pd 109 to 121°) and 4 Au. Through its 4 P, Au shares edges with 4 La, 4 Pd and 4 Au, and corners with 8 La, 8 Pd and 4 Au (Au–P–Au 180°).", "The formation energy is relative to double hcp La, fcc Pd (ferromagnetic in r²SCAN, unlike the real metal; the moments lower that metal by about 10 meV per Pd atom), fcc Au and black P (measured enthalpies usually start from red P or else from white P, which lies higher).", "No lower state came from starting with parallel spins."]}, "run_times": {"relaxation_and_ground_state": ["The learned potential PET-MAD, first guess at the structure, which DFT may not use (10 atoms): 13 s on 4 vCPUs (AMD EPYC).", "r²SCAN single point, 5 runs (10 atoms): from 9 s (64 k-points, spin-polarised) to 42 s (486 k-points) on 4 vCPUs, summing to 2.2 min.", "r²SCAN relaxation (10 atoms, 196 k-points, 7 steps): 27 s on 4 vCPUs (AMD EPYC).", "r²SCAN single point with band energies (10 atoms, 256 k-points, bands at 126 k-points): 19 s on 16 vCPUs (Intel Xeon).", "r²SCAN single point with density of states (10 atoms, 147 k-points, 1,176-point k-mesh for the density of states): 52 s on 4 vCPUs (Intel Xeon).", "r²SCAN+SOC single point with density of states (10 atoms, 147 k-points, 1,176-point k-mesh for the density of states): 39 s on 16 vCPUs (Intel Xeon).", "Together these used 31 vCPU-minutes."]}}